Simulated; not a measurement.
{"formula": "CoSeI", "space_group": "Pmmn", "property": "relaxed structure and formation energy", "method": {"name": "r²SCAN+rVV10", "program": "our DFT code", "known_error": "On layered crystals in our tests, it missed measured formation enthalpies by 0.08 eV per atom and volumes by 1.9% on average. Its competing phases and elements may have used any of our builds. Put on one zero, their energies agreed within 0.13 meV per atom in nine of ten, but about one magnetic run in fifty ended in another state."}, "notes": ["A learned potential took the relaxation's first steps, and DFT finished it. No distortion of lower symmetry was looked for, except any that an order of spins or orbitals brings, so the crystal may be unstable against one.", "The values with spin–orbit coupling rest on a further run, with no atom moved and the spins started along c. All the others leave it out.", "The hull is built from a list of measured and predicted phases of these elements, in the same method. Most of those were relaxed by a learned potential and then loosely by DFT, which in a few left the potential's cell as it was.", "In our tests the cohesive energies of 22 transition metals missed by 0.4 eV per atom on average, and a compound carries its elements' errors in proportion.", "The states at the Fermi level are averaged over about 0.1 eV.", "Our list of phases has no other structure of this formula, so none was compared.", "Without a U, r²SCAN+rVV10 can turn an insulating oxide or halide with moments into a metal."], "caution": "Some of these results are doubtful; see the notes after them.", "values": {"formation_energy_eV_per_atom": -0.241, "energy_above_hull_meV_per_atom": 70, "cohesive_energy_eV_per_atom": 3.29, "band_gap_eV": 0.0, "states_at_fermi_level_per_eV_per_atom": 0.27, "unenhanced_sommerfeld_coefficient_mJ_per_K2_per_mol_of_atoms": 0.65, "density_g_per_cm3": 6.12, "volume_Å3_per_atom": 23.94, "magnetic_order": "ferromagnetic", "kind_of_order_is_decided_in_this_method": false, "net_moment_μB_per_formula_unit": 0.09, "formation_energy_with_spin_orbit_eV_per_atom": -0.237, "band_gap_with_spin_orbit_eV": 0.0, "states_at_fermi_level_with_spin_orbit_per_eV_per_atom": 0.3, "dimensions_of_bonding": 2, "is_polar": false, "nearest_neighbours_Å": {"Co–Se": 2.38, "Co–I": 2.57}, "neighbours": {"Co": "4 Se (2 at 2.38 and 2 at 2.40 Å) and 2 I at 2.57 Å [CoSe₄I₂ octahedron, angles 82 to 100°]", "Se": "4 Co (2 at 2.38 and 2 at 2.40 Å)", "I": "2 Co at 2.57 Å (90° apart)"}, "shortest_distances_of_other_pairs_Å": {"Co–Co": 3.62}, "lowest_mixture_of_other_formulas": [{"formula": "CoI2", "space_group": "I-42d", "share_of_atoms": 0.5, "formation_energy_eV_per_atom": -0.259, "structure_is_from": "our own calculations"}, {"formula": "CoSe2", "space_group": "Pnnm", "share_of_atoms": 0.5, "formation_energy_eV_per_atom": -0.363, "structure_is_from": "the Materials Project"}], "energy_above_that_mixture_meV_per_atom": 70}, "structure": {"origin_choice": 2, "cell": {"a": 3.63, "b": 4.676, "c": 8.461}, "sites": [["Co", "2a", 0.25, 0.25, 0.1229], ["Se", "2b", 0.25, 0.75, 0.0584], ["I", "2b", 0.25, 0.75, 0.6623]], "relaxed_in": "r²SCAN+rVV10", "before_relaxation": {"source": "a calculated one, made by putting other elements into a structure from the Materials Project or the Crystallography Open Database and relaxing it with the learned potential PET-OMat", "space_group": "Pmmn", "origin_choice": 2, "cell": {"a": 3.667, "b": 4.673, "c": 9.571}, "sites": [["Co", "2a", 0.25, 0.25, 0.112], ["Se", "2b", 0.25, 0.75, 0.047], ["I", "2b", 0.25, 0.75, 0.6975]]}}, "repeats": [{"of": "relaxation and ground state", "report": ["VASP relaxed CoSeI again in r²SCAN+rVV10, from our DFT code's structure but with its own starting spins, with VASP's own PAW files and energies of the elements. Our DFT code's values are in brackets.", "It has space group Pmmn, with a = 3.632 Å (3.630 Å), b = 4.683 Å (4.676 Å), c = 8.481 Å (8.461 Å), and no atom shifted by more than 0.006 Å within the cell.", "Formation energy: −0.232 eV per atom (−0.241).", "Volume: 24.04 Å³ per atom (23.94).", "Gap: 0.00 eV (0.00).", "Net moment: 0.09 μB per formula unit (0.09).", "Largest site moment: 0.25 μB (0.22).", "Magnetism: undecided, since the lowest states are too close to rank with confidence. The results here are for one of them, which is ferromagnetic, with a net moment of 0.09 μB per formula unit (μ₀M = 0.015 T). The pairs that Se bridges at over 140° are Co–Se–Co at 4.68 Å (154°). The moments within atomic spheres, whose radii are about 0.4 of each atom's shortest bond and so grow with it, are Co 0.25, Se −0.07 μB. DFT often gives a metal weak moments that the real one lacks, so these may not be real.", "This is the lowest state found from 13 collinear starts. On the structure relaxed from parallel spins, rougher runs with fewer k-points give the states these energies in meV per Co, by the share of Co–Co pairs that are opposed: parallel, 0; none at 3.62 Å and all at 7.08 Å, +0.8; 2/3 at 3.62 Å and all at 7.08 Å, +2.7; 2/3 at 3.62 Å and none at 7.08 Å, +2.7. With each relaxed and with the full k-points, the best other state lies 1.2 meV per Co higher. The list leaves out further states, from +3.3 up."], "run_times": {"this_calculation": ["The learned potential PET-OMat, finite-difference Hessian to precondition DFT's relaxation, 3 runs: from 6 s to 10 s (both of those: 6 atoms) on 4 vCPUs (AMD EPYC), summing to 22 s."]}}], "notes_on_the_results": {"notes": ["Through its 4 Se and 2 I, Co shares edges with 6 Co, and corners with 2 Co (Co–Se–Co 154°).", "The strongest bonds, judged by their lengths, form layers, and the shortest contact between those is I–I at 4.04 Å.", "The formation energy is relative to ferromagnetic fcc Co (lower in r²SCAN+rVV10 than its usual form), trigonal Se and solid I₂.", "The CoI₂ in the mixture lies 16 meV per atom below a measured form, which is in space group P-3m1 (COD 9009100).", "The magnetic order is undecided, since the lowest states are too close to rank with confidence. DFT often gives a metal weak moments that the real one lacks, so this one's may not be real.", "It has no gap, as the valence and conduction bands overlap, by at least 0.61 eV.", "With spin–orbit coupling it has no gap, as the valence and conduction bands, of both spins together, overlap by at least 0.59 eV. Without it there is none, as they overlap by at least 0.59 eV. The two overlaps come from different k-points, so a change in them needn't all be the coupling's."]}, "run_times": {"relaxation_and_ground_state": ["Our DFT code, r²SCAN+rVV10 single point, 13 runs (6 atoms): from 10 s (60 k-points, spin-polarised) to 68 s (288 k-points, spin-polarised, light settings) on 4 vCPUs, summing to 7.6 min.", "Our DFT code, r²SCAN+rVV10 single point, 11 runs (12 atoms, spin-polarised, light settings): from 15 s (144 k-points) to 32 s (168 k-points) on 16 vCPUs (Intel Xeon), summing to 4.2 min.", "Our DFT code, r²SCAN+rVV10 relaxation, 3 runs (6 atoms, spin-polarised): from 41 s (630 k-points, 6 steps) to 75 s (240 k-points, 8 steps) on 4 vCPUs, summing to 2.9 min.", "Our DFT code, r²SCAN+rVV10 relaxation, 7 runs: from 13 s (6 atoms, 240 k-points, 6 steps) to 57 s (12 atoms, 128 k-points, spin-polarised, 8 steps) on 16 vCPUs, summing to 3.8 min.", "Our DFT code, r²SCAN+rVV10 single point with band energies, 2 runs (6 atoms, 640 k-points, spin-polarised): 26 s (bands at 29 k-points) and 39 s (bands at 282 k-points) on 4 vCPUs.", "Our DFT code, r²SCAN+rVV10 single point with band energies (6 atoms, 640 k-points, bands at 857 k-points, spin-polarised): 34 s on 16 vCPUs (AMD EPYC).", "Our DFT code, r²SCAN+rVV10 single point with density of states (6 atoms, 128 k-points, 1,024-point k-mesh for the density of states, spin-polarised): 17 s on 4 vCPUs (Intel Xeon 6975P-C).", "Our DFT code, r²SCAN+rVV10+SOC single point with density of states (6 atoms, 128 k-points, 1,024-point k-mesh for the density of states): 5 s on one H100 GPU.", "Our DFT code, r²SCAN+rVV10+SOC single point with band energies (6 atoms, 128 k-points, bands at 20 k-points): 38 s on 4 vCPUs (Intel Xeon 6975P-C).", "Together these used 3.1 vCPU-hours and 5 s of an H100."]}}